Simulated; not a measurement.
{"formula": "SrBi2Nb2O9", "space_group": "Cmc2_1", "property": "the optical frequencies, with the atoms that move in each", "method": {"name": "lattice dynamics at Γ, starting from the crystal as relaxed in PBEsol", "program": "our DFT code", "run_in": "PBEsol", "as_run": ["Our DFT code calculated the vibrations at Γ by perturbation theory in PBEsol, for the relaxed crystal."], "in_general": "The harmonic frequencies at the zone centre of the primitive cell are calculated in the ground state's own method and magnetic order, for a metal or an insulator. They leave out the longitudinal shift, anharmonicity and the rest of the zone, so they can't show that a crystal is stable. Against 15 or more crystals' measurements, r²SCAN's and HSE06's highest frequency was typically 2 or 3% off, more if soft. Our DFT code gives the force constants, or VASP the forces on displaced atoms, from which our own scripts take them. The scripts impose the crystal's symmetry and the acoustic sum rule, and find the modes."}, "notes": ["Our DFT code calculated the vibrations at Γ by perturbation theory in PBEsol, for the relaxed crystal."], "structure": {"cell": {"a": 24.869, "b": 5.543, "c": 5.554}, "sites": [["Sr", "4a", 0, 0.2491, 0], ["Bi", "8b", 0.1996, 0.2192, 0.0679], ["Nb", "8b", 0.0835, 0.2507, 0.4923], ["O", "4a", 0, 0.301, 0.461], ["O", "8b", 0.0669, 0.021, 0.7385], ["O", "8b", 0.0857, 0.4699, 0.1918], ["O", "8b", 0.1568, 0.1778, 0.4616], ["O", "8b", 0.2488, 0.4853, 0.2841]], "relaxed_in": "PBEsol", "starting_structure": "a calculated one from the Materials Project"}, "values": {"lowest_optical_vibration_at_Γ_in_cm⁻¹": 44, "highest_vibration_at_Γ_without_the_longitudinal_shift_in_cm⁻¹": 870}, "notes_on_the_results": {"notes": ["Optical vibrations at Γ in cm⁻¹, each with the element that has the largest share of its kinetic energy: 44 (53% Bi), 47 (49% Bi), 51 (49% Bi), 52 (88% Bi), 71 (83% Bi), 77 (96% Bi), 79 (87% Bi), 81 (84% Bi), 98 (75% Bi), 98 (60% O), 100 (50% O), 103 (55% Nb), 123 (59% Bi), 125 (47% O), 128 (46% O), 134 (84% Sr), 135 (49% Sr), 144 (84% Bi), 146 (56% Nb), 146 (45% Sr), 150 (49% O), 152 (85% Bi), 160 (58% Sr), 164 (83% O), 169 (45% O), 177 (55% Sr), 178 (49% O), 193 (72% O), 201 (74% O), 203 (70% O), 216 (66% O), 220 (90% O), 221 (74% O), 225 (63% O), 228 (84% O), 241 (90% O), 242 (83% O), 251 (93% O), 254 (87% O), 257 (96% O), 266 (92% O), 267 (54% O), 275 (85% O), 299 (97% O), 304 (94% O), 305 (98% O), 308 (55% Nb), 321 (96% O), 322 (58% O), 324 (56% O), 327 (70% Nb), 342 (81% O), 353 (98% O), 354 (97% O), 354 (55% Nb), 388 (98% O), 408 (100% O), 412 (93% O), 413 (88% O), 421 (91% O), 430 (98% O), 433 (99% O), 437 (96% O), 438 (90% O), 443 (89% O), 474 (99% O), 500 (96% O), 526 (97% O), 547 (98% O), 558 (98% O), 562 (98% O), 576 (98% O), 598 (93% O), 622 (87% O), 622 (89% O), 623 (86% O), 632 (87% O), 725 (97% O), 770 (87% O), 869 (99% O), 870 (99% O). In a polar crystal these are the transverse frequencies.", "Each element's frequency in cm⁻¹, if one of its atoms moved in every primitive cell, all in step, with the other atoms held, as a root mean square over sites and directions: Sr 152, Bi 116, Nb 284 and O 423. The root mean square of all the frequencies at Γ, with the three acoustic ones as zero, is 361 cm⁻¹."]}, "run_times": {"this_calculation": ["Our DFT code, PBEsol DFPT Γ-point phonons with their ground state (28 atoms, 48 k-points): 5.3 min on 16 vCPUs (Intel Xeon)."]}}